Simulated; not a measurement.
{"formula": "Zr2OsPtSb2", "space_group": "I-42d", "property": "effective masses", "method": {"name": "r²SCAN without spin–orbit coupling or phonons, as the bare bands' conductivity masses, averaged over each edge's carriers at 300 K", "program": "The DFT code and BoltzTraP2 26.3.1", "known_error": "We have no test on the edges of a gap that may lie between d levels, whose masses depend strongly on the functional."}, "notes": ["A carrier's mass is the harmonic mean over directions.", "The distance to the next band is the least at one k-point, among the states within 0.1 eV of the edge.", "Spin–orbit coupling on its heavy atoms can change the masses markedly.", "Spin–orbit coupling splits a degenerate valence top, and can make the holes' density-of-states mass lighter.", "Coordinates of k are in the reciprocal axes of the conventional cell.", "The remaining notes are on the crystal's structure and ground state.", "The gap in r²SCAN is typically 20 to 30% too narrow, by our tests."], "caution": "Some of these results are doubtful; see the notes after them.", "values": {"electron_mass_mₑ": 1.3, "electron_masses_by_direction_mₑ": {"in the ab plane": 1.1, "along c": 2.0}, "electron_density_of_states_mass_mₑ": 2.0, "effective_density_of_conduction_states_at_300_K_per_cm3": 7.2e+19, "conduction_bottom_at": "near k = (0, 0, 0.67)", "distance_to_the_next_conduction_band_eV": 0.0, "hole_mass_mₑ": 1.2, "hole_masses_by_direction_mₑ": {"in the ab plane": 0.93, "along c": 3.8}, "hole_density_of_states_mass_mₑ": 3.3, "effective_density_of_valence_states_at_300_K_per_cm3": 1.5e+20, "valence_top_at": "zone-boundary point k = (0.5, 0.5, 0)", "distance_to_the_next_valence_band_eV": 0.0}, "structure": {"cell": {"a": 6.363, "c": 12.701}, "sites": [["Zr", "8d", 0.249, 0.25, 0.125], ["Os", "4a", 0, 0, 0], ["Pt", "4b", 0, 0, 0.5], ["Sb", "8d", 0.7603, 0.25, 0.125]], "relaxed_in": "r²SCAN", "starting_structure": "a calculated one from the Open Quantum Materials Database"}, "ground_state": {"method": "r²SCAN", "program": "dft", "energy_above_hull_meV_per_atom": 0, "magnetic_order": "none"}, "notes_on_the_results": {"notes": ["Two bands meet at the valence top, to within 5 meV.", "With spin–orbit coupling the valence top is at Γ, so the holes' masses may differ from these."]}, "run_times": {"this_property": ["r²SCAN single point with band energies, 2 runs (12 atoms, 32 k-points): 16 s (bands at 2 k-points) and 29 s (bands at 27 k-points) on 4 vCPUs (Intel Xeon).", "r²SCAN single point with band energies, 5 runs (12 atoms, 32 k-points): from 23 s (bands at 150 k-points) to 71 s (bands at 320 k-points) on 16 vCPUs, summing to 3.1 min.", "BoltzTraP2, band interpolation and Boltzmann transport (12 atoms, 10 bands, 550 irreducible k-points): 12 s on 4 vCPUs (AMD EPYC).", "Together these used 54 vCPU-minutes."]}}